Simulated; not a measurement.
{"guest": "Al", "face": "NiSi(111)", "about": "Al in place of Ni, from the face inwards. That bears on whether it gathers at the face of a growing film of NiSi, or is buried in it. The face was cut from the crystal with a = 5.16, b = 3.36, c = 5.60 Å, with Ni and Si outermost.", "method": "Plane-wave PAW DFT in VASP 6.6.1, with its usual datasets at 450 eV. rev-vdW-DF2 made the structures, from the proposals of the learned potential PET-MAD. RPBE, BEEF-vdW and r²SCAN+rVV10 are single points on those, with all lengths scaled to each one's own lattice. The face is an ideal one, in a small cell with no other defect, and energies are electronic unless they say otherwise. The slab is Ni36Si40, 10.7 Å thick with its lowest 26 atoms held, in a cell of 0.77 nm² by 24.3 Å. Its k-mesh is 2×3 shifted for structures and 4×5 shifted for energies, which are extrapolated from a Gaussian smearing of 0.2 eV, and have a dipole correction. The slab's runs have no spin, and each state was tested for a magnet from one start in rev-vdW-DF2. As the clean slab relaxed, an atom moved by 0.33 Å from the ideal cut. Against rev-vdW-DF2's, lengths are +1.0% in RPBE, +0.5% in BEEF-vdW, -0.8% in r²SCAN+rVV10. The guest is counted from solid Al, and the atom that it replaces from ferromagnetic solid Ni, which needn't be in equilibrium with this compound.", "search": "One Ni atom was replaced in each of 4 of its planes. At each site, PET-MAD relaxed 32 starts up to 1.5 Å off the site, and DFT the lowest one or two that stayed within 2.4 Å of it and left the other atoms on theirs. Any structure in which whole planes of the film had slid was set aside, even if lower, since these values are for the unfaulted film. The guest may be lower between the atoms, on top of the face, or where a neighbour has filled the site, none of which is sought here, and nor is any barrier.", "known_errors": ["Our check against measurements, mostly quoted ones, had only lone atoms in pure metals, with no halogen and only two on a lattice site. It added the interstitials' zero-point energies. For the deepest H's energy against the enthalpy of solution in the bulk, in 14 cases (H), rev-vdW-DF2 was off by a mean 0.11 eV (24% of their mean size), and by 21% in the changes between them, which met our mark. The first figure is 42% in RPBE, 52% in BEEF-vdW and 23% in r²SCAN+rVV10. For the face's state against the deepest, beside the enthalpy of segregation, in 15 cases (C, S, Si and H), rev-vdW-DF2 was off by a mean 0.29 eV (23% of their mean size), and by 56% in the changes between them, which missed our mark. The first figure is 25% in RPBE, 25% in BEEF-vdW and 30% in r²SCAN+rVV10. Those on a lattice site were off by 0.70 eV (50%) and 0.75 eV (79%), against measurements that we had marked beforehand as weak.", "In random samples, the differences between a case's states and tops moved by a mean 0.01 eV (1% of their mean size) and at most 0.10 eV, in 174 cases, with two more k-points each way in rev-vdW-DF2. Lone atoms' formation energies then moved by a mean 0.01 eV (1% of their mean size) and at most 0.14 eV, in 171 cases. The Bader charges' grid wasn't tested.", "Our DFT code, a second code with its own datasets, differed on the energies between states and tops by a mean 0.02 eV (1% of their mean size) and at most 0.14 eV, in 122 cases, and in r²SCAN+rVV10 by a mean 0.02 eV (1% of their mean size) and at most 0.15 eV, in 122 cases. It didn't repeat the formation energies.", "On lattice sites, a larger slab moved those differences in rev-vdW-DF2 by a mean 0.11 eV (13% of their mean size) and at most 0.53 eV, in 18 cases, and the formation energies by a mean 0.09 eV (5% of their mean size) and at most 0.59 eV, in 20 cases.", "Between the atoms, a larger slab moved those differences in rev-vdW-DF2 by a mean 0.08 eV (4% of their mean size) and at most 0.37 eV, in 9 cases, and the formation energies by a mean 0.05 eV (4% of their mean size) and at most 0.20 eV, in 9 cases.", "With three times the starts, on the same potential, 1 of 119 states and 1 of 15 tops were new or over 0.05 eV lower."], "sites": [{"site_under_the_outermost_atoms_Å": 0.3, "the_guest_lies": "in the site", "formation_energy_eV": {"rev-vdW-DF2": 0.77, "RPBE": 0.8, "BEEF-vdW": 0.76, "r²SCAN+rVV10": 0.79, "range": "0.04 eV, 5% of their mean size", "signs": "agree"}, "energy_over_that_at_4.0_Å_eV": {"rev-vdW-DF2": -1.12, "RPBE": -0.99, "BEEF-vdW": -1.02, "r²SCAN+rVV10": -1.23, "range": "0.24 eV, 22% of their mean size", "signs": "agree"}, "in_rev-vdW-DF2": {"move_off_the_site_Å": 0.64, "height_over_the_clean_face's_outermost_atoms_Å": 0.29, "nearest_neighbours_Å": {"Si": [2.46, 2.53, 2.54, 2.71, 2.72], "Ni": [2.65]}, "bader_charge_e": 1.39, "largest_move_of_a_film_atom_Å": 0.45, "it_and_its_neighbours_Å": "Al 0.00 0.00 0.29; Si -2.36 -0.50 -0.16; Si 0.50 2.41 -0.27; Si 2.51 -0.12 -0.07; Ni -1.88 1.67 -0.54; Si 1.17 -2.25 -0.65; Si 0.62 -0.21 -2.35"}}, {"site_under_the_outermost_atoms_Å": 0.5, "the_guest_lies": "in the site", "formation_energy_eV": {"rev-vdW-DF2": 0.36, "RPBE": 0.39, "BEEF-vdW": 0.37, "r²SCAN+rVV10": 0.34, "range": "0.05 eV, 14% of their mean size", "signs": "agree"}, "energy_over_that_at_4.0_Å_eV": {"rev-vdW-DF2": -1.53, "RPBE": -1.4, "BEEF-vdW": -1.41, "r²SCAN+rVV10": -1.69, "range": "0.29 eV, 19% of their mean size", "signs": "agree"}, "in_rev-vdW-DF2": {"move_off_the_site_Å": 0.27, "height_over_the_clean_face's_outermost_atoms_Å": -0.39, "nearest_neighbours_Å": {"Ni": [2.47, 2.62, 2.72], "Si": [2.55, 2.59, 2.65, 2.75]}, "bader_charge_e": 1.44, "largest_move_of_a_film_atom_Å": 1.19, "it_and_its_neighbours_Å": "Al 0.00 0.00 -0.39; Ni 2.09 -1.32 -0.32; Si -2.53 0.25 -0.52; Si 0.15 0.81 -2.84; Ni 0.16 -1.49 -2.54; Si 2.47 0.95 -0.17; Ni 0.93 2.39 -1.29; Si -0.95 2.47 0.35"}}, {"site_under_the_outermost_atoms_Å": 1.7, "the_guest_lies": "in the site", "formation_energy_eV": {"rev-vdW-DF2": 1.48, "RPBE": 1.46, "BEEF-vdW": 1.43, "r²SCAN+rVV10": 1.59, "range": "0.16 eV, 11% of their mean size", "signs": "agree"}, "energy_over_that_at_4.0_Å_eV": {"rev-vdW-DF2": -0.41, "RPBE": -0.34, "BEEF-vdW": -0.35, "r²SCAN+rVV10": -0.44, "range": "0.10 eV, 26% of their mean size", "signs": "agree"}, "in_rev-vdW-DF2": {"move_off_the_site_Å": 0.29, "height_over_the_clean_face's_outermost_atoms_Å": -1.49, "nearest_neighbours_Å": {"Si": [2.44, 2.56, 2.56, 2.58, 2.59, 2.61], "Ni": [2.5, 2.54, 2.73, 2.8]}, "bader_charge_e": 1.74, "largest_move_of_a_film_atom_Å": 0.51, "it_and_its_neighbours_Å": "Al 0.00 0.00 -1.49; Si 1.68 0.24 -3.24; Ni 2.18 -1.22 -1.36; Ni -1.91 -1.17 -0.31; Si 0.31 -1.59 0.49; Si -1.86 1.14 -0.15; Si 0.63 2.05 -0.05; Si -1.48 1.67 -2.79; Si -1.80 -1.58 -2.53; Ni 0.81 2.38 -2.57; Ni -0.01 -1.36 -3.94"}}, {"site_under_the_outermost_atoms_Å": 4.0, "the_guest_lies": "in the site", "formation_energy_eV": {"rev-vdW-DF2": 1.89, "RPBE": 1.79, "BEEF-vdW": 1.78, "r²SCAN+rVV10": 2.03, "range": "0.25 eV, 13% of their mean size", "signs": "agree"}, "in_rev-vdW-DF2": {"move_off_the_site_Å": 0.14, "height_over_the_clean_face's_outermost_atoms_Å": -3.87, "nearest_neighbours_Å": {"Si": [2.44, 2.5, 2.51, 2.52, 2.52, 2.59], "Ni": [2.58, 2.61, 2.62, 2.66]}, "bader_charge_e": 1.86, "largest_move_of_a_film_atom_Å": 0.24, "it_and_its_neighbours_Å": "Al 0.00 0.00 -3.87; Si -1.81 -0.23 -2.25; Si 1.42 -1.66 -2.66; Si -0.65 1.47 -5.80; Si -0.88 -1.84 -5.35; Si 1.74 1.63 -3.06; Ni 1.67 1.22 -5.42; Si 1.78 -1.09 -5.41; Ni -2.26 1.27 -4.15; Ni -0.08 1.43 -1.67; Ni -0.91 -2.33 -2.97"}}], "doubts": ["Some of these results are doubtful; see the notes after them."], "notes_on_the_results": {"doubts": ["The state at 1.7 Å isn't the lowest that was found. A structure with one of the film's atoms moved by over 1.5 Å lies 0.07 eV lower, in rev-vdW-DF2 on the structures' mesh, and such structures weren't sought for themselves."]}, "run_times": ["rev-vdW-DF2 single points on a crystal at several volumes in VASP, 3 runs (1 to 8 atoms): 356 to 1,259 s each on 16 vCPUs (AMD EPYC).", "RPBE single points on a crystal at several volumes in VASP, 3 runs (1 to 8 atoms): 19 to 200 s each on 16 vCPUs (AMD EPYC).", "BEEF-vdW single points on a crystal at several volumes in VASP, 3 runs (1 to 8 atoms): 347 to 592 s each on 16 vCPUs (AMD EPYC).", "r²SCAN+rVV10 single points on a crystal at several volumes in VASP, 3 runs (1 to 8 atoms): 100 to 719 s each on 16 vCPUs (AMD EPYC).", "a search with the learned potential PET-MAD, 5 runs (76 atoms): 58 to 145 s each on 16 vCPUs (AMD EPYC, Intel Xeon).", "rev-vdW-DF2 relaxation of a slab in VASP, with the learned potential PET-MAD choosing the steps, 8 runs (76 atoms): 510 to 1,898 s each on 16 vCPUs (AMD EPYC, Intel Xeon).", "rev-vdW-DF2 single point on a slab in VASP, with Bader's charges by critic2, 5 runs (76 atoms): 606 to 1,331 s each on 16 vCPUs (AMD EPYC).", "RPBE, BEEF-vdW and r²SCAN+rVV10 single points on a slab in VASP, 5 runs (76 atoms): 2,591 to 6,077 s each on 16 vCPUs (AMD EPYC).", "rev-vdW-DF2 test for spin in VASP, 5 runs (76 atoms): 4,757 to 7,057 s each on 16 vCPUs (AMD EPYC, Intel Xeon)."]}